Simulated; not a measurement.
{"formula": "Co6Al5Si", "space_group": "Cmmm", "property": "Raman spectrum", "method": {"name": "harmonic modes at Γ, from force constants by displacements in r²SCAN", "program": "The DFT code, with our own scripts for the modes and their symmetries", "known_error": "In our tests on 8 metals, half of 23 measured Raman lines were met within 2.1%, but three were 13 to 15% off."}, "notes": ["The lines' areas aren't calculated.", "Scattering by magnons is left out.", "The k-points can move a metal's low modes far: in our tests a denser mesh raised one by half in one metal, and made a large imaginary one real in another.", "The remaining notes are on the crystal's structure and ground state.", "r²SCAN can give a metal moments that are too large, or that the real one lacks, and can choose the wrong order."], "caution": "Some of these results are doubtful; see the notes after them.", "structure": {"cell": {"a": 4.016, "b": 12.056, "c": 5.549}, "sites": [["Co", "4k", 0, 0, 0.2591], ["Co", "8n", 0, 0.3372, 0.2541], ["Al", "2b", 0.5, 0, 0], ["Al", "4i", 0, 0.1672, 0], ["Al", "4j", 0, 0.169, 0.5], ["Si", "2c", 0.5, 0, 0.5]], "relaxed_in": "r²SCAN", "starting_structure": "a calculated one from the Alexandria database"}, "values": {"lines_allowed_by_symmetry": 15, "strongest_line_cm-1": null, "strongest_line_percent_of_area": null, "strongest_line_efficiency_1e-9_per_cm_per_sr": null, "total_efficiency_1e-9_per_cm_per_sr": null, "lines": [{"frequency_cm-1": 169, "symmetry": "B1g", "kinetic_energy_and_motion": "Co 77%, Al 23%"}, {"frequency_cm-1": 197, "symmetry": "B3g", "kinetic_energy_and_motion": "Co 94%"}, {"frequency_cm-1": 203, "symmetry": "B2g", "kinetic_energy_and_motion": "Co 100%"}, {"frequency_cm-1": 222, "symmetry": "B3g", "kinetic_energy_and_motion": "Co 95%"}, {"frequency_cm-1": 232, "symmetry": "Ag", "kinetic_energy_and_motion": "Co 91%"}, {"frequency_cm-1": 234, "symmetry": "Ag", "kinetic_energy_and_motion": "Co 86%"}, {"frequency_cm-1": 244, "symmetry": "B2g", "kinetic_energy_and_motion": "Co 100%"}, {"frequency_cm-1": 244, "symmetry": "B3g", "kinetic_energy_and_motion": "Co 94%"}, {"frequency_cm-1": 280, "symmetry": "Ag", "kinetic_energy_and_motion": "Co 100%"}, {"frequency_cm-1": 304, "symmetry": "B3g", "kinetic_energy_and_motion": "Al 89%"}, {"frequency_cm-1": 357, "symmetry": "Ag", "kinetic_energy_and_motion": "Al 87%"}, {"frequency_cm-1": 361, "symmetry": "B1g", "kinetic_energy_and_motion": "Al 99%"}, {"frequency_cm-1": 380, "symmetry": "Ag", "kinetic_energy_and_motion": "Al 90%"}, {"frequency_cm-1": 397, "symmetry": "B1g", "kinetic_energy_and_motion": "Al 77%, Co 23%"}, {"frequency_cm-1": 401, "symmetry": "B3g", "kinetic_energy_and_motion": "Al 93%"}], "optical_modes_by_where_symmetry_allows_them": {"Raman": "5Ag + 3B1g + 2B2g + 5B3g", "infrared": "6B1u + 6B2u + 5B3u", "neither Raman nor infrared": "Au"}}, "ground_state": {"method": "r²SCAN", "program": "dft", "energy_above_hull_meV_per_atom": 0, "magnetic_order": "antiferromagnetic"}, "notes_on_the_results": {"notes": ["In r²SCAN the crystal has no gap, so any laser would be in resonance.", "A separate calculation of its harmonic spectrum, by frozen waves, found no imaginary mode at its own wavevectors."]}, "run_times": {"this_property": ["r²SCAN finite-difference Γ-point phonons with their ground state (12 atoms, 648 k-points, spin-polarised): 23 min on 16 vCPUs (AMD EPYC)."]}}